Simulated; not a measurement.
{"formula": "Pb2In(PO4)(P2O7)", "space_group": "P2_1/c", "property": "refractive index and optical absorption", "method": {"name": "r²SCAN by independent particles, moved to HSE06's gap, without excitons, local fields, phonons or spin–orbit coupling", "program": "dft", "known_error": "In our tests on 54 crystals with direct gaps over 1.2 eV, it missed the refractive index measured below the gap by 3% on average, while Abbe numbers were about a quarter too high, and absorption near the edge was often only half the measured."}, "notes": ["If p, d or f levels of Pb form a band edge, spin–orbit coupling mixes them, which can brighten a weak or forbidden transition, though not one that parity forbids.", "The onsets share the error of HSE06's gap. In our tests on 56 compounds of Tl, Pb or Bi, HSE06 without spin–orbit coupling missed the measured gap by 0.5 eV on average, and was usually too wide.", "Coordinates of k are in the reciprocal axes of the conventional cell.", "The remaining notes are on the crystal's structure and ground state.", "The gap in r²SCAN is typically 20 to 30% too narrow, by our tests.", "With spin–orbit coupling a gap in r²SCAN is usually too narrow, so it needn't be nearer the real one than the gap without."], "caution": "Some of these results are doubtful; see the notes after them.", "values": {"refractive_index_at_long_wavelengths": 1.81, "electronic_permittivity": 3.29, "refractive_index_at_589_nm": 1.84, "refractive_index_at_589_nm_by_polarisation": {"along b": 1.83, "perpendicular to the ab plane": 1.84, "along a": 1.86}, "birefringence_at_long_wavelengths": 0.021, "birefringence_at_589_nm": 0.022, "abbe_number": 43, "onset_of_direct_absorption_at_1_per_μm_eV": 5.84, "onset_above_band_gap_eV": 0.1, "onset_of_direct_absorption_at_10_per_μm_eV": 6.19, "direct_absorption_at_589_nm_per_μm": 0, "efficiency_of_an_ideal_solar_cell_0.5_μm_thick_by_direct_absorption_percent": 0.0}, "structure": {"cell": {"a": 6.635, "b": 7.07, "c": 20.062, "beta": 99.7}, "sites": [["Pb", "4e", 0.1665, 0.0272, 0.268], ["Pb", "4e", 0.1719, 0.1226, 0.5755], ["In", "4e", 0.4479, 0.6299, 0.6213], ["P", "4e", 0.0675, 0.1399, 0.9096], ["P", "4e", 0.3154, 0.6957, 0.4543], ["P", "4e", 0.3191, 0.5317, 0.2262], ["O", "4e", 0.0196, 0.1897, 0.4494], ["O", "4e", 0.1282, 0.5411, 0.6261], ["O", "4e", 0.1742, 0.6689, 0.9114], ["O", "4e", 0.1827, 0.6801, 0.251], ["O", "4e", 0.1846, 0.5063, 0.4649], ["O", "4e", 0.1883, 0.1439, 0.7028], ["O", "4e", 0.2166, 0.1792, 0.8608], ["O", "4e", 0.3934, 0.7337, 0.0257], ["O", "4e", 0.4093, 0.5993, 0.163], ["O", "4e", 0.4931, 0.5164, 0.7203], ["O", "4e", 0.4942, 0.6354, 0.42]], "relaxed_in": "r²SCAN", "starting_structure": "a calculated one from the Materials Project"}, "ground_state": {"method": "r²SCAN", "program": "dft", "energy_above_hull_meV_per_atom": 0, "magnetic_order": "none"}, "notes_on_the_results": {"notes": ["Every transition is moved up by 0.89 eV, which makes the least direct gap 5.80 eV, as in HSE06. The band gap in HSE06 is 5.74 eV, and without phonons nothing is absorbed between the two.", "The transition across r²SCAN's least direct gap, at the zone-boundary point k = (0.5, 0, 0), is forbidden or nearly so: its Kane energy 2|p|²/m is under 0.01 eV. The first transition at that point whose mean Kane energy is 1 eV or more lies 0.58 eV higher.", "The polarisations' onsets lie close together: their spread, from where one reaches 1 per μm to where all do, is 0.06 eV.", "Up to 13 eV, the mean ε₂, smoothed by 0.1 eV, has peaks of 4.4 at 8.1 eV and 3.1 at 11.7 eV.", "Spin–orbit coupling, which is left out, narrows the least direct gap by 0.44 eV, and may move the onsets by as much.", "The remaining notes are on the crystal's structure and ground state.", "The ground state's band edges weren't searched for again with spin–orbit coupling, so its gap with that may be too wide."]}, "run_times": {"this_property": ["HSE06 single point with band energies (68 atoms, 9 k-points, bands at 8 k-points): 59 s on 32 vCPUs (AMD EPYC).", "r²SCAN single point with independent-particle optics (68 atoms, 24 k-points, 12-point k-mesh for the optics, 443 bands, k·p interpolation between the k-points): 55 s on 16 vCPUs (AMD EPYC).", "r²SCAN single point with independent-particle optics (68 atoms, 24 k-points, 1 k-point for the optics, 126 empty bands): 46 s on 16 vCPUs (AMD EPYC).", "Together these used 58 vCPU-minutes."]}}